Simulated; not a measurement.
{"molecule": "NbH5", "what": "The cross section and rate for the ionisation of niobium pentahydride by electrons, with its polarisability, in the gas", "formula": "H5Nb", "about": "Each species is calculated as one molecule in vacuum, in its lowest form found. Molecules are chosen to fill series, and some have never been made.", "series": ["The ions of MH5, in the gas", "The ions of NbX5, in the gas", "The ions of NbHₙ, in the gas"], "method": {"structure": "The lowest form found of the neutral, a singlet, from starts that the learned potential OrbMol-v2 proposed. It was relaxed in ωB97X-D3(BJ), in PySCF.", "cross_section": "The binary-encounter-Bethe (BEB) model of Kim and Rudd (Phys. Rev. A 50, 3954), a formula with no fitted constant, on the binding and kinetic energies of Hartree–Fock orbitals from PySCF 2.15.1. Those are in def2-TZVP. The level with the largest share (90%) of the orbital that ωB97X-D3(BJ)'s ion lacks is moved to ωB97M-V's vertical ionisation energy, as is any that lies above that, and the others keep Hartree–Fock's energies, which are often too deep. The rates depend strongly on those levels, so they're rougher than the peak. It's the total over all the ions that a collision gives, but leaves out excitation followed by autoionisation. Orbitals of like energies are listed together. Atoms beyond Ne have that basis uncontracted, and SBKJC core potentials, after Huo and Kim (Chem. Phys. Lett. 319, 576). Ionisation from those cores is left out.", "on_G₀W₀'s_levels": "The same sum, on ωB97X-D3(BJ)'s orbitals in that basis, with their binding energies from PySCF's G₀W₀ (density-fitted, by analytic continuation), and with no level moved. Each estimates a band of the photoelectron spectrum, without spin–orbit coupling, though beyond about 20 eV a real band often breaks up into satellites. Levels that DFT puts deeper than 40 eV only keep DFT's energies, and are marked so. A level's make-up is Löwdin's, in the free atoms' orbitals.", "dipole_and_polarisability": "ωB97M-V without its VV10 term, in PySCF, with all electrons in x2c-TZVPPall and diffuse functions. The polarisability is the electronic part alone, from the dipole in small static fields."}, "checks_against_measurements": ["On 1 measured peak cross section of a transition metal's compound, BEB on Hartree–Fock's levels is off by 0.30 Å² (2.0%), but that is too few to judge. BEB on G₀W₀'s levels is off by 9.7%.", "The rates, and the cross sections away from the peak, aren't checked.", "On 23 measured first photoelectron bands of transition metals' compounds (mostly closed shells), G₀W₀ is off by a mean of 0.25 eV (2.6%) and at most 0.7 eV, which passes the limit of 5% that was set beforehand. Their deeper levels aren't checked.", "On 16 measured polarisabilities (of hydrides, halides, three metallocenes and OsO4), ωB97M-V is off by a mean of 0.31 Å³ (3.6%), which passes the limit of 6% that was set beforehand, as do its trends. It had no case like this one, so this counts as unchecked."], "vertical_ionisation_energy_eV": {"ωB97M-V": 11.17, "PBE0-D3(BJ)": 10.99, "r²SCAN-D4": 10.9, "B2GP-PLYP-D3(BJ)": 11.17, "CCSD(T)": 11.13}, "Hartree–Fock_orbitals_[binding_eV,kinetic_eV,electrons]": [[12.0, 23.8, 4, "moved to the ionisation energy"], [12.4, 21.7, 2], [12.5, 28.8, 2], [13.7, 13.7, 2], [47.5, 45.6, 6], [77.1, 31.1, 2]], "BEB_cross_section_Å²": {"12 eV": 0.196, "15 eV": 1.48, "20 eV": 3.6, "30 eV": 5.96, "50 eV": 7.32, "70 eV": 7.43, "100 eV": 7.01, "200 eV": 5.36, "500 eV": 3.06, "1000 eV": 1.84}, "its_peak": {"eV": 63, "Å²": 7.46}, "BEB_rate_coefficient_for_Maxwellian_electrons_m³_per_s": {"kT = 2 eV": {"value": 1.9e-16, "with_the_methods'_highest_and_lowest_ionisation_energies": [1.9e-16, 2.2e-16]}, "kT = 3 eV": {"value": 1.8e-15, "with_the_methods'_highest_and_lowest_ionisation_energies": [1.8e-15, 1.9e-15]}, "kT = 5 eV": {"value": 1.2e-14, "with_the_methods'_highest_and_lowest_ionisation_energies": [1.2e-14, 1.3e-14]}, "kT = 10 eV": {"value": 6e-14, "with_the_methods'_highest_and_lowest_ionisation_energies": [6e-14, 6.2e-14]}}, "on_G₀W₀'s_levels": {"G₀W₀_levels_[binding_eV,kinetic_eV,electrons,make-up]": [[11.3, 25.3, 4, "59% H 1s, 38% Nb 4d"], [11.5, 23.1, 2, "65% H 1s, 31% Nb 4d"], [11.5, 29.5, 2, "61% Nb 4d, 37% H 1s"], [12.8, 13.7, 2, "69% H 1s, 27% Nb 5s"], [42.4, 45.4, 6, "98% Nb 4p", "DFT's"], [67.7, 31.2, 2, "96% Nb 4s", "DFT's"]], "BEB_cross_section_Å²": {"12 eV": 0.266, "15 eV": 1.82, "20 eV": 4.04, "30 eV": 6.45, "50 eV": 7.84, "70 eV": 7.94, "100 eV": 7.48, "200 eV": 5.7, "500 eV": 3.25, "1000 eV": 1.95}, "its_peak": {"eV": 62, "Å²": 7.97}, "BEB_rate_coefficient_for_Maxwellian_electrons_m³_per_s": {"kT = 2 eV": 2.4e-16, "kT = 3 eV": 2.1e-15, "kT = 5 eV": 1.4e-14, "kT = 10 eV": 6.6e-14}, "agreement": "Its first level, at 11.25 eV, is within 1% of ωB97M-V's vertical ionisation energy without its spin–orbit shift. Its peak is 7% above that on Hartree–Fock's levels, and its rate at kT = 3 eV is 18% above theirs."}, "in_ωB97M-V": {"dipole_moment_D": 1.74, "mean_polarisability_Å³": 7.66}, "atoms_in_ωB97X-D3(BJ)_Å": "Nb 0.000 0.000 0.000; H 1.363 0.658 0.839; H -0.346 0.461 -1.638; H -0.384 1.684 0.181; H -1.010 -1.224 0.802; H 1.402 -0.500 -0.883", "run_times": ["ωB97X-D3(BJ) relaxations of a neutral species, with its vibrations, and its single points in four functionals and with spin–orbit coupling, and its ions at that structure, its Hartree–Fock orbitals and its dipole in small fields, in PySCF (6 atoms): 171 s on 4 vCPUs (AMD EPYC).", "ωB97X-D3(BJ) single points of a neutral and its cation, with the neutral's Hartree–Fock orbitals and G0W0 levels, in PySCF (6 atoms): 11 s on 4 vCPUs (AMD EPYC)."]}